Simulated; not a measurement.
{"formula": "C7H8ClNO2", "space_group": "P2_1/c", "property": "relaxed structure and formation energy", "method": {"name": "r²SCAN+rVV10", "program": "dft", "known_error": "On molecular and organic crystals with hydrogen in our tests, none with a Hubbard U, it put 14 formation energies 0.1 eV per atom below their measured enthalpies, and made volumes 5% too small, on average. Its competing phases and elements may have used any of our builds. Put on one zero, their energies agreed within 0.13 meV per atom in nine of ten, but about one magnetic run in fifty ended in another state."}, "notes": ["The hull is built from a list of measured and predicted phases of these elements, in the same method. Most of those were relaxed by a learned potential and then loosely by DFT, which in a few left the potential's cell as it was.", "The formation energy leaves out zero-point energy, which matters with so much hydrogen, and in our tests those of compounds rich in N–H bonds lay 0.06 to 0.19 eV per atom below their measured enthalpies.", "The cohesive energy is relative to free atoms, and not to free molecules.", "An organic compound can lie far above the hull and still keep, since its bonds change only over high barriers.", "The groups are judged by their atoms' distances, and leave out bonds to metals.", "A label such as C1 counts that element's sites, in the structure's order.", "The formation energy is relative to graphite, H₂ molecules, O₂ molecules, N₂ molecules and Cl₂ molecules.", "Our list of phases has no other structure of this formula, so none was compared.", "In a crystal of molecules, the gap in r²SCAN+rVV10 was typically 35 to 45% narrower than by G₀W₀ in our tests."], "structure": {"cell": {"a": 5.594, "b": 8.087, "c": 16.463, "beta": 98.12}, "sites": [["C", "4e", 0.0337, 0.123, 0.1311], ["C", "4e", 0.0752, 0.7119, 0.0157], ["C", "4e", 0.138, 0.1966, 0.0002], ["C", "4e", 0.1353, 0.6363, 0.0979], ["C", "4e", 0.1751, 0.7177, 0.3823], ["C", "4e", 0.194, 0.1142, 0.0741], ["C", "4e", 0.2287, 0.6983, 0.9562], ["H", "4e", 0.0464, 0.43, 0.2972], ["H", "4e", 0.0539, 0.0926, 0.2574], ["H", "4e", 0.2525, -0.0258, 0.2138], ["H", "4e", 0.2563, 0.19, 0.9535], ["H", "4e", 0.2955, 0.7237, 0.3361], ["H", "4e", 0.3574, 0.0411, 0.0875], ["H", "4e", 0.3452, 0.4844, 0.1622], ["H", "4e", 0.3913, 0.6244, 0.9678], ["O", "4e", 0.0236, 0.6739, 0.1542], ["O", "4e", 0.3152, 0.5302, 0.1049], ["N", "4e", 0.0791, 0.025, 0.2055], ["Cl", "4e", 0.414, 0.1411, 0.7683]], "relaxed_in": "r²SCAN+rVV10", "before_relaxation": {"source": "a measured one from the Crystallography Open Database", "space_group": "P2_1/c", "cell": {"a": 5.601, "b": 8.269, "c": 17.118, "beta": 96.37}, "sites": [["C", "4e", 0.0393, 0.1434, 0.1299], ["C", "4e", 0.0758, 0.7176, 0.0157], ["C", "4e", 0.1363, 0.1926, 0.0001], ["C", "4e", 0.1379, 0.6513, 0.0964], ["C", "4e", 0.1671, 0.7347, 0.3835], ["C", "4e", 0.1941, 0.123, 0.0727], ["C", "4e", 0.2245, 0.6947, 0.9564], ["H", "4e", 0.045, 0.502, 0.286], ["H", "4e", 0.107, 0.131, 0.247], ["H", "4e", 0.221, 0.006, 0.207], ["H", "4e", 0.238, 0.183, 0.959], ["H", "4e", 0.28, 0.749, 0.347], ["H", "4e", 0.325, 0.067, 0.081], ["H", "4e", 0.358, 0.518, 0.159], ["H", "4e", 0.363, 0.637, 0.965], ["O", "4e", 0.0313, 0.6922, 0.1508], ["O", "4e", 0.3194, 0.5488, 0.1027], ["N", "4e", 0.0957, 0.064, 0.2067], ["Cl", "4e", 0.4009, 0.1098, 0.7649]]}}, "values": {"formation_energy_eV_per_atom": -0.392, "energy_above_hull_meV_per_atom": 168, "cohesive_energy_eV_per_atom": 4.84, "band_gap_eV": 3.66, "gap_is_direct": false, "least_direct_gap_eV": 3.69, "density_g_per_cm3": 1.56, "volume_Å3_per_atom": 9.7, "magnetic_order": "none", "covalent_groups_of_non_metals_per_formula_unit": {"C7H8NO2": 1}, "dimensions_of_bonding": 0, "is_polar": false, "nearest_neighbours_Å": {"H–O": 1.01, "H–N": 1.04, "C–H": 1.08, "C–O": 1.23, "C–C": 1.38, "H–Cl": 2.01}, "neighbours": {"C1": "2 C at 1.39 Å and 1 N at 1.45 Å", "C2": "3 C (2 at 1.40 and 1 at 1.48 Å)", "C3, C5, C6 and C7": "1 H at 1.08 to 1.09 Å and 2 C at 1.38 to 1.40 Å (C–C–C 119 to 120°)", "C4": "2 O at 1.23 and 1.32 Å (124° apart) and 1 C at 1.48 Å", "H1 and H3": "1 N at 1.04 Å, facing 1 Cl at 2.07 to 2.25 Å (N–H···Cl 145 to 176°)", "H2": "1 N at 1.04 Å, facing 1 O at 1.71 Å (N–H···O 169°)", "H4, H5, H6 and H8": "1 C at 1.08 to 1.09 Å", "H7": "1 O at 1.01 Å, facing 1 Cl at 2.01 Å (O–H···Cl 171°)", "O1": "1 C at 1.23 Å", "O2": "1 H at 1.01 Å and 1 C at 1.32 Å", "N": "3 H at 1.04 Å and 1 C at 1.45 Å", "Cl": "2 H at 2.01 and 2.07 Å (87° apart)"}, "lowest_mixture_of_other_formulas": [{"formula": "C", "share_of_atoms": 0.368}, {"formula": "H2O", "space_group": "R-3", "share_of_atoms": 0.316, "formation_energy_eV_per_atom": -1.067, "structure_is_from": "the Materials Project"}, {"formula": "NH4Cl", "space_group": "P-43m", "share_of_atoms": 0.316, "formation_energy_eV_per_atom": -0.706, "structure_is_from": "the Materials Project"}], "energy_above_that_mixture_meV_per_atom": 168}, "measured": ["The calculation began from the structure of COD 2232997 (Han et al., Acta Crystallographica E, 2011, doi:10.1107/S1600536811046721)."], "notes_on_the_results": {"notes": ["DFT reaches this structure both by itself and after a learned potential has taken the relaxation's first steps. No distortion of lower symmetry was looked for, except any that an order of spins or orbitals brings, so the crystal may be unstable against one.", "Its volume ends 6% smaller than in the measured structure from which it began. The calculation leaves out thermal and zero-point expansion.", "The strongest bonds, judged by their lengths, form separate C₇H₈O₂N groups and single Cl atoms, and the shortest contact between those is H–O at 1.71 Å. That joins two of one kind of part, and not parts of different kinds. Between atoms other than H it is O–N at 2.74 Å.", "No moments survive from a start with parallel spins.", "The band gap is indirect, from a point near k = (0, 0.43, 0) to the zone-boundary point k = (0.5, 0, 0). The least direct gap lies at the zone-boundary point k = (0.5, 0, 0). Here k is in the reciprocal axes of the conventional cell."]}, "run_times": {"relaxation_and_ground_state": ["The learned potential PET-MAD, first guess at the structure, which DFT may not use (76 atoms): 29 s on 4 vCPUs (AMD EPYC).", "r²SCAN+rVV10 single point, 2 runs (76 atoms, 12 k-points, spin-polarised): 23 to 25 s each on 16 vCPUs (Intel Xeon).", "r²SCAN+rVV10 relaxation, 4 runs (76 atoms): from 24 s (12 k-points, 5 steps) to 62 s (12 k-points, 15 steps) on 16 vCPUs (Intel Xeon), summing to 2.7 min.", "r²SCAN+rVV10 single point with band energies, 3 runs (76 atoms, 16 k-points): from 24 s (bands at 36 k-points) to 42 s (bands at 57 k-points) on 16 vCPUs (Intel Xeon), summing to 1.7 min.", "Together these used 85 vCPU-minutes."]}}